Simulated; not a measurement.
{"formula": "CsNa(SH)2", "space_group": "I4/m", "property": "refractive index and optical absorption", "method": {"name": "r²SCAN by independent particles, moved to HSE06's gap, without excitons, local fields, phonons or spin–orbit coupling", "program": "dft", "known_error": "In our tests on 54 crystals with direct gaps over 1.2 eV, it missed the refractive index measured below the gap by 3% on average, while Abbe numbers were about a quarter too high, and absorption near the edge was often only half the measured."}, "notes": ["The remaining notes are on the crystal's structure and ground state.", "The gap in r²SCAN is typically 20 to 30% too narrow, by our tests."], "structure": {"cell": {"a": 8.157, "c": 8.448}, "sites": [["Cs", "4e", 0, 0, 0.2404], ["Na", "4d", 0, 0.5, 0.25], ["H", "8h", 0.2614, 0.2986, 0], ["S", "8h", 0.1576, 0.6526, 0]], "relaxed_in": "r²SCAN", "starting_structure": "a calculated one, made by putting other elements into a structure from the Materials Project or the Crystallography Open Database and relaxing it with the learned potential PET-OMat"}, "values": {"refractive_index_at_long_wavelengths": 1.75, "electronic_permittivity": 3.05, "refractive_index_at_589_nm": 1.79, "refractive_index_at_589_nm_by_polarisation": {"across c": 1.8, "along c": 1.77}, "birefringence_at_long_wavelengths": 0.023, "birefringence_at_589_nm": 0.024, "abbe_number": 27, "onset_of_direct_absorption_at_1_per_μm_eV": 4.75, "onset_above_band_gap_eV": 0.35, "onset_of_direct_absorption_at_10_per_μm_eV": 5.37, "direct_absorption_at_589_nm_per_μm": 0, "efficiency_of_an_ideal_solar_cell_0.5_μm_thick_by_direct_absorption_percent": 0.0}, "ground_state": {"method": "r²SCAN", "program": "dft", "energy_above_hull_meV_per_atom": 13, "magnetic_order": "none"}, "notes_on_the_results": {"notes": ["Every transition is moved up by 0.55 eV, which makes the least direct gap 4.52 eV, as in HSE06. The band gap in HSE06 is 4.40 eV, and without phonons nothing is absorbed between the two.", "The transition across r²SCAN's least direct gap, at Γ, is forbidden or nearly so: its Kane energy 2|p|²/m is under 0.01 eV. The first transition at that point whose mean Kane energy is 1 eV or more lies 0.21 eV higher.", "The polarisations' onsets lie close together: their spread, from where one reaches 1 per μm to where all do, is 0.01 eV.", "Up to 12 eV, the mean ε₂, smoothed by 0.1 eV, has peaks of 4.8 at 6.7 eV and 3.6 at 9.1 eV.", "The onsets share the error of HSE06's gap. In our tests on crystals other than halides to which it gave 4 to 6 eV, HSE06 missed 14 measured band gaps by 0.4 eV on average, nearly always too narrow, and 28 edges of absorption by as much, either way."]}, "run_times": {"this_property": ["HSE06 single point with band energies (12 atoms, 3×3×3 k-mesh, bands at 4 k-points): 22 s on 16 vCPUs (Intel Xeon).", "r²SCAN single point with independent-particle optics (12 atoms, 4×4×4 k-mesh, 85 bands, k·p interpolation between the k-points): 45 s on 4 vCPUs (Intel Xeon).", "r²SCAN single point with independent-particle optics (12 atoms, 4×4×4 k-mesh, 1 k-point for the optics, 27 empty bands): 25 s on 4 vCPUs (Intel Xeon).", "Together these used 11 vCPU-minutes."]}}